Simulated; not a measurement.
{"formula": "C14H14O2S2", "space_group": "P-1", "property": "spin–orbit splittings at the band edges", "method": {"name": "r²SCAN with spin–orbit coupling", "program": "dft", "known_error": "In our tests on 11 semiconductors with no atom heavier than tellurium, r²SCAN's split-off energies were typically 5% under the measured ones (in Carrier and Wei, arXiv:cond-mat/0403409), while its gaps are usually too narrow, and its spin splittings have had only one test against measurement (Sakano et al., arXiv:1205.3005)."}, "notes": ["The bands, and so the gap, were made self-consistent with spin–orbit coupling, with no atom moved.", "The crystal has an inversion, which with time reversal keeps every level twofold, so no band's spins are split.", "Coordinates of k are in the reciprocal axes of the conventional cell.", "The remaining notes are on the crystal's structure and ground state.", "In a crystal of molecules, the gap in r²SCAN+rVV10 was typically 35 to 45% narrower than by G₀W₀ in our tests."], "values": {"r²SCAN_gap_without_the_coupling_eV": 3.04, "r²SCAN_gap_with_the_coupling_eV": 3.04, "valence_top_at": "zone-boundary point k = (0, 0.5, 0)", "conduction_bottom_at": "zone-boundary point k = (−0.5, 0.5, 0.5)", "valence_spin_splitting_meV": 0, "valence_spin_splitting_coefficient_α_eV_Å": 0, "conduction_spin_splitting_meV": 0, "conduction_spin_splitting_coefficient_α_eV_Å": 0}, "structure": {"cell": {"a": 5.031, "b": 8.222, "c": 8.184, "alpha": 106.42, "beta": 99.8, "gamma": 101.07}, "sites": [["C", "2i", -0.0066, 0.2624, 0.3043], ["C", "2i", 0.0137, 0.9156, 0.2176], ["C", "2i", 0.0979, 0.6401, 0.7929], ["C", "2i", 0.26, 0.3659, 0.4178], ["C", "2i", 0.351, 0.6742, 0.9306], ["C", "2i", 0.3095, 0.5238, 0.3788], ["C", "2i", 0.4556, 0.3388, 0.5438], ["H", "2i", 0.0214, 0.9085, 0.0835], ["H", "2i", 0.0862, 0.2135, 0.78], ["H", "2i", 0.2234, 0.9578, 0.3017], ["H", "2i", 0.2957, 0.6572, 1.0494], ["H", "2i", 0.4737, 0.8082, -0.0388], ["H", "2i", 0.4261, 0.2186, 0.5764], ["H", "2i", 0.4784, 0.584, 0.8883], ["O", "2i", 0.0903, 0.5196, 0.251], ["S", "2i", 0.1969, 0.9395, 0.6986]], "relaxed_in": "r²SCAN+rVV10", "starting_structure": "a measured one from the Crystallography Open Database"}, "ground_state": {"method": "r²SCAN+rVV10", "program": "dft", "energy_above_hull_meV_per_atom": 174, "magnetic_order": "none"}, "notes_on_the_results": {"notes": ["Without the coupling, neither edge is a threefold level that lies clear of the other bands, so no split-off energy is given.", "The remaining notes are on the crystal's structure and ground state.", "Its volume ends 7% smaller than in the measured structure from which it began. The calculation leaves out thermal and zero-point expansion."]}, "run_times": {"this_property": ["r²SCAN single point, 2 runs (32 atoms): 6 s (45 k-points) and 11 s (140 k-points) on 16 vCPUs (AMD EPYC).", "r²SCAN single point with band energies, 3 runs (32 atoms, 45 k-points): from 6 s (bands at 30 k-points) to 10 s (bands at 150 k-points) on 16 vCPUs (AMD EPYC), summing to 24 s.", "r²SCAN+SOC single point with band energies (32 atoms, 45 k-points, with a search for the band edges over many further k-points): 14 s on 16 vCPUs (AMD EPYC).", "Together these used 15 vCPU-minutes."]}}